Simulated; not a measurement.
{"material": "amorphous Si₀.₈Al₀.₂O₀.₄₂N₀.₉₉ on GaN", "family": "amorphous insulators on GaN and silicon carbide", "design": {"channel": "GaN", "host": "Si", "guest": "Al", "share": 0.2, "nitrogen": 0.7}, "what": "one periodic stack of amorphous Si₀.₈Al₀.₂O₀.₄₂N₀.₉₉ and GaN(0001), with two interfaces", "formula": "Al11Ga120H18N179O25Si44", "method": "Quenched from the melt with the learned potential PET-MAD, and partly relaxed in r²SCAN with the channel's inner planes held. The barriers use this stack's line-up, HSE06 edges for the channel, and dielectric-dependent PBE0 edges for the vibrating glass. The channel is two mirrored halves, whose backs are capped with hydrogen and face each other across a gap.", "check_against_measurements": {"summary": "Barriers for holes were compared with 18 photoemission values from three groups, mostly of simple oxides on GaN. A change of insulator within one group's values was 0.63 eV off, against 1.03 eV for predicting no change, but among the metal oxides alone it was hardly better than predicting no change. Barriers for electrons failed the same check (1.6 eV off, no better than no change), and oxynitrides, the interface's own dipole and the other properties are unchecked.", "properties": {"barrier for holes": {"bar": "missed, with an error in a change of 0.63 eV, where 0.5 was allowed and predicting no change gives 1.03", "least_change_taken_as_resolved": "0.65 eV"}}, "failed": {"barrier for electrons": "an error in a change of 1.63 eV, against a bar of 0.50 and 1.60 for predicting no change"}}, "known_limit": "Against 12 measured cases on GaN and SiC, ten of this method's conduction edges were within about 0.8 eV, as often high as low. MgO's was about 3 eV too low, and that of an oxide of Al and Ti 1.5 eV too high. So a change in the barrier for electrons between insulators was no better than predicting none.", "caveats": ["By our own rule, a cell is partly crystallised if its cations' strongest Bragg peak is over half a perfect crystal's. Glassy ones have 0.15 to 0.4 of it, and some lie between.", "The hybrid's gaps of these glasses can miss those of real films by about 2 eV either way. Silica's is 9.9 eV against a measured 8.9 (Afanas'ev and Stesmans, 2000), and MgO's barriers on GaN are 2.3 eV for holes and 0.1 for electrons, against a measured 1.2 and 2.8 (Supardan and colleagues, 2019)."], "against_photoemission": "This very pair wasn't compared. In the check's Si₃N₄ on GaN, the barrier for holes is 0.53 eV above one group's measured value. Nitrogen moves the valence edge, and this design may miss by another amount.", "quench_ps": 13.8, "partly_crystallised": false, "strongest_bragg_peak_of_the_cations": 0.219, "barriers_ev": {"electrons": 2.417, "holes": -0.071}, "r2scan_gap_at_one_k_point_ev": 0.489, "largest_force_left_ev_angstrom": 0.144, "structure_from_learned_potential": {"lattice_angstrom": [[9.567, 5.524, 0.0], [-9.567, 5.524, 0.0], [0.0, 0.0, 45.575]], "sites_fractional": [["Ga", 0.9899, 0.5093, 0.6156], ["Ga", 0.1598, 0.8358, 0.6138], ["Ga", 0.9943, 0.0005, 0.6147], ["Ga", 0.1476, 0.3322, 0.6166], ["Ga", 0.3266, 0.6687, 0.6201], ["Ga", 0.3231, 0.167, 0.6137], ["Ga", 0.4903, 0.5005, 0.6189], ["Ga", 0.6682, 0.8469, 0.6194], ["Ga", 0.4928, 0.0084, 0.618], ["Ga", 0.6589, 0.3426, 0.6159], ["Ga", 0.8224, 0.6702, 0.6159], ["Ga", 0.8237, 0.1669, 0.608], ["N", 0.1664, 0.6704, 0.6022], ["N", 0.3277, 0.9996, 0.6006], ["N", 0.1558, 0.1729, 0.601], ["N", 0.3214, 0.4999, 0.6052], ["N", 0.4934, 0.8357, 0.6055], ["N", 0.4907, 0.3372, 0.601], ["N", 0.6557, 0.6731, 0.6035], ["N", 0.83, 0.0033, 0.5998], ["N", 0.6598, 0.1732, 0.6011], ["N", 0.825, 0.5046, 0.6006], ["N", 0.9918, 0.8322, 0.6002], ["N", 0.9887, 0.3392, 0.6008], ["Ga", 0.1678, 0.6675, 0.5589], ["Ga", 0.333, 0.9996, 0.5583], ["Ga", 0.1652, 0.1675, 0.5584], ["Ga", 0.3326, 0.5003, 0.56], ["Ga", 0.4992, 0.8333, 0.5605], ["Ga", 0.499, 0.3343, 0.5587], ["Ga", 0.6651, 0.6675, 0.5599], ["Ga", 0.833, 0.9984, 0.5574], ["Ga", 0.6638, 0.1676, 0.5579], ["Ga", 0.8322, 0.5005, 0.5584], ["Ga", 0.9987, 0.8324, 0.5581], ["Ga", 0.0003, 0.3353, 0.5577], ["N", 0.0, 0.5, 0.5446], ["N", 0.1667, 0.8333, 0.5446], ["N", 0.0, 0.0, 0.5446], ["N", 0.1667, 0.3333, 0.5446], ["N", 0.3333, 0.6667, 0.5446], ["N", 0.3333, 0.1667, 0.5446], ["N", 0.5, 0.5, 0.5446], ["N", 0.6667, 0.8333, 0.5446], ["N", 0.5, 0.0, 0.5446], ["N", 0.6667, 0.3333, 0.5446], ["N", 0.8333, 0.6667, 0.5446], ["N", 0.8333, 0.1667, 0.5446], ["Ga", 0.0, 0.5, 0.5017], ["Ga", 0.1667, 0.8333, 0.5017], ["Ga", 0.0, 0.0, 0.5017], ["Ga", 0.1667, 0.3333, 0.5017], ["Ga", 0.3333, 0.6667, 0.5017], ["Ga", 0.3333, 0.1667, 0.5017], ["Ga", 0.5, 0.5, 0.5017], ["Ga", 0.6667, 0.8333, 0.5017], ["Ga", 0.5, 0.0, 0.5017], ["Ga", 0.6667, 0.3333, 0.5017], ["Ga", 0.8333, 0.6667, 0.5017], ["Ga", 0.8333, 0.1667, 0.5017], ["N", 0.1667, 0.6667, 0.4876], ["N", 0.3333, 1.0, 0.4876], ["N", 0.1667, 0.1667, 0.4876], ["N", 0.3333, 0.5, 0.4876], ["N", 0.5, 0.8333, 0.4876], ["N", 0.5, 0.3333, 0.4876], ["N", 0.6667, 0.6667, 0.4876], ["N", 0.8333, 1.0, 0.4876], ["N", 0.6667, 0.1667, 0.4876], ["N", 0.8333, 0.5, 0.4876], ["N", 0.0, 0.8333, 0.4876], ["N", 1.0, 0.3333, 0.4876], ["Ga", 0.1667, 0.6667, 0.4447], ["Ga", 0.3333, 1.0, 0.4447], ["Ga", 0.1667, 0.1667, 0.4447], ["Ga", 0.3333, 0.5, 0.4447], ["Ga", 0.5, 0.8333, 0.4447], ["Ga", 0.5, 0.3333, 0.4447], ["Ga", 0.6667, 0.6667, 0.4447], ["Ga", 0.8333, 1.0, 0.4447], ["Ga", 0.6667, 0.1667, 0.4447], ["Ga", 0.8333, 0.5, 0.4447], ["Ga", 0.0, 0.8333, 0.4447], ["Ga", 1.0, 0.3333, 0.4447], ["N", 0.0, 0.5, 0.4306], ["N", 0.1667, 0.8333, 0.4306], ["N", 0.0, 0.0, 0.4306], ["N", 0.1667, 0.3333, 0.4306], ["N", 0.3333, 0.6667, 0.4306], ["N", 0.3333, 0.1667, 0.4306], ["N", 0.5, 0.5, 0.4306], ["N", 0.6667, 0.8333, 0.4306], ["N", 0.5, 0.0, 0.4306], ["N", 0.6667, 0.3333, 0.4306], ["N", 0.8333, 0.6667, 0.4306], ["N", 0.8333, 0.1667, 0.4306], ["Ga", 0.0, 0.5, 0.3877], ["Ga", 0.1667, 0.8333, 0.3877], ["Ga", 0.0, 0.0, 0.3877], ["Ga", 0.1667, 0.3333, 0.3877], ["Ga", 0.3333, 0.6667, 0.3877], ["Ga", 0.3333, 0.1667, 0.3877], ["Ga", 0.5, 0.5, 0.3877], ["Ga", 0.6667, 0.8333, 0.3877], ["Ga", 0.5, 0.0, 0.3877], ["Ga", 0.6667, 0.3333, 0.3877], ["Ga", 0.8333, 0.6667, 0.3877], ["Ga", 0.8333, 0.1667, 0.3877], ["N", 0.1667, 0.6667, 0.3736], ["N", 0.3333, 1.0, 0.3736], ["N", 0.1667, 0.1667, 0.3736], ["N", 0.3333, 0.5, 0.3736], ["N", 0.5, 0.8333, 0.3736], ["N", 0.5, 0.3333, 0.3736], ["N", 0.6667, 0.6667, 0.3736], ["N", 0.8333, 1.0, 0.3736], ["N", 0.6667, 0.1667, 0.3736], ["N", 0.8333, 0.5, 0.3736], ["N", 0.0, 0.8333, 0.3736], ["N", 1.0, 0.3333, 0.3736], ["H", 0.3333, 1.0, 0.3513], ["H", 0.1667, 0.1667, 0.3513], ["H", 0.3333, 0.5, 0.3513], ["H", 0.5, 0.8333, 0.3513], ["H", 0.6667, 0.6667, 0.3513], ["H", 0.6667, 0.1667, 0.3513], ["H", 0.8333, 0.5, 0.3513], ["H", 0.0, 0.8333, 0.3513], ["H", 1.0, 0.3333, 0.3513], ["Ga", 0.0047, 0.4969, 0.9992], ["Ga", 0.1708, 0.8425, 0.999], ["Ga", 0.0013, 0.9991, 0.9992], ["Ga", 0.1701, 0.3284, 0.0021], ["Ga", 0.3367, 0.6673, 0.9992], ["Ga", 0.3476, 0.1639, 1.0], ["Ga", 0.5035, 0.4976, 0.0023], ["Ga", 0.6718, 0.8366, 0.0014], ["Ga", 0.507, 0.9981, 0.0024], ["Ga", 0.6797, 0.3326, 0.0008], ["Ga", 0.8395, 0.6687, 0.002], ["Ga", 0.8377, 0.1648, 0.001], ["N", 0.1701, 0.6703, 0.0111], ["N", 0.3379, 0.9959, 0.0156], ["N", 0.1741, 0.162, 0.0126], ["N", 0.3361, 0.4999, 0.0135], ["N", 0.5006, 0.8271, 0.0143], ["N", 0.5095, 0.3351, 0.0141], ["N", 0.6695, 0.6656, 0.0135], ["N", 0.8396, 0.0002, 0.0155], ["N", 0.6732, 0.1649, 0.0165], ["N", 0.8415, 0.5037, 0.0142], ["N", 0.0017, 0.8348, 0.0146], ["N", 0.0073, 0.3329, 0.015], ["Ga", 0.1669, 0.6675, 0.0559], ["Ga", 0.3336, 0.9991, 0.0576], ["Ga", 0.1673, 0.165, 0.0567], ["Ga", 0.3335, 0.5005, 0.0573], ["Ga", 0.4998, 0.8326, 0.0573], ["Ga", 0.5012, 0.3328, 0.0572], ["Ga", 0.6674, 0.667, 0.0573], ["Ga", 0.8347, 0.0008, 0.0576], ["Ga", 0.6676, 0.1664, 0.058], ["Ga", 0.8343, 0.5, 0.0572], ["Ga", 0.0007, 0.8342, 0.0573], ["Ga", 0.0002, 0.333, 0.0574], ["N", 0.0, 0.5, 0.071], ["N", 0.1667, 0.8333, 0.071], ["N", 0.0, 0.0, 0.071], ["N", 0.1667, 0.3333, 0.071], ["N", 0.3333, 0.6667, 0.071], ["N", 0.3333, 0.1667, 0.071], ["N", 0.5, 0.5, 0.071], ["N", 0.6667, 0.8333, 0.071], ["N", 0.5, 0.0, 0.071], ["N", 0.6667, 0.3333, 0.071], ["N", 0.8333, 0.6667, 0.071], ["N", 0.8333, 0.1667, 0.071], ["Ga", 0.0, 0.5, 0.114], ["Ga", 0.1667, 0.8333, 0.114], ["Ga", 0.0, 0.0, 0.114], ["Ga", 0.1667, 0.3333, 0.114], ["Ga", 0.3333, 0.6667, 0.114], ["Ga", 0.3333, 0.1667, 0.114], ["Ga", 0.5, 0.5, 0.114], ["Ga", 0.6667, 0.8333, 0.114], ["Ga", 0.5, 0.0, 0.114], ["Ga", 0.6667, 0.3333, 0.114], ["Ga", 0.8333, 0.6667, 0.114], ["Ga", 0.8333, 0.1667, 0.114], ["N", 0.1667, 0.6667, 0.128], ["N", 0.3333, 1.0, 0.128], ["N", 0.1667, 0.1667, 0.128], ["N", 0.3333, 0.5, 0.128], ["N", 0.5, 0.8333, 0.128], ["N", 0.5, 0.3333, 0.128], ["N", 0.6667, 0.6667, 0.128], ["N", 0.8333, 1.0, 0.128], ["N", 0.6667, 0.1667, 0.128], ["N", 0.8333, 0.5, 0.128], ["N", 0.0, 0.8333, 0.128], ["N", 1.0, 0.3333, 0.128], ["Ga", 0.1667, 0.6667, 0.171], ["Ga", 0.3333, 1.0, 0.171], ["Ga", 0.1667, 0.1667, 0.171], ["Ga", 0.3333, 0.5, 0.171], ["Ga", 0.5, 0.8333, 0.171], ["Ga", 0.5, 0.3333, 0.171], ["Ga", 0.6667, 0.6667, 0.171], ["Ga", 0.8333, 1.0, 0.171], ["Ga", 0.6667, 0.1667, 0.171], ["Ga", 0.8333, 0.5, 0.171], ["Ga", 0.0, 0.8333, 0.171], ["Ga", 1.0, 0.3333, 0.171], ["N", 0.0, 0.5, 0.185], ["N", 0.1667, 0.8333, 0.185], ["N", 0.0, 0.0, 0.185], ["N", 0.1667, 0.3333, 0.185], ["N", 0.3333, 0.6667, 0.185], ["N", 0.3333, 0.1667, 0.185], ["N", 0.5, 0.5, 0.185], ["N", 0.6667, 0.8333, 0.185], ["N", 0.5, 0.0, 0.185], ["N", 0.6667, 0.3333, 0.185], ["N", 0.8333, 0.6667, 0.185], ["N", 0.8333, 0.1667, 0.185], ["Ga", 0.0, 0.5, 0.2279], ["Ga", 0.1667, 0.8333, 0.2279], ["Ga", 0.0, 0.0, 0.2279], ["Ga", 0.1667, 0.3333, 0.2279], ["Ga", 0.3333, 0.6667, 0.2279], ["Ga", 0.3333, 0.1667, 0.2279], ["Ga", 0.5, 0.5, 0.2279], ["Ga", 0.6667, 0.8333, 0.2279], ["Ga", 0.5, 0.0, 0.2279], ["Ga", 0.6667, 0.3333, 0.2279], ["Ga", 0.8333, 0.6667, 0.2279], ["Ga", 0.8333, 0.1667, 0.2279], ["N", 0.1667, 0.6667, 0.242], ["N", 0.3333, 1.0, 0.242], ["N", 0.1667, 0.1667, 0.242], ["N", 0.3333, 0.5, 0.242], ["N", 0.5, 0.8333, 0.242], ["N", 0.5, 0.3333, 0.242], ["N", 0.6667, 0.6667, 0.242], ["N", 0.8333, 1.0, 0.242], ["N", 0.6667, 0.1667, 0.242], ["N", 0.8333, 0.5, 0.242], ["N", 0.0, 0.8333, 0.242], ["N", 1.0, 0.3333, 0.242], ["H", 0.3333, 1.0, 0.2644], ["H", 0.1667, 0.1667, 0.2644], ["H", 0.3333, 0.5, 0.2644], ["H", 0.5, 0.8333, 0.2644], ["H", 0.6667, 0.6667, 0.2644], ["H", 0.6667, 0.1667, 0.2644], ["H", 0.8333, 0.5, 0.2644], ["H", 0.0, 0.8333, 0.2644], ["H", 1.0, 0.3333, 0.2644], ["N", 0.1478, 0.8953, 0.9598], ["N", 0.0628, 0.1149, 0.7486], ["Si", 0.8579, 0.3145, 0.9462], ["N", 0.7032, 0.2826, 0.8633], ["Si", 0.8753, 0.2862, 0.8728], ["Al", 0.3756, 0.2197, 0.8144], ["O", 0.2233, 0.3279, 0.9601], ["O", 0.0767, 0.3514, 0.6567], ["N", 0.6755, 0.455, 0.9091], ["O", 0.9886, 0.4545, 0.9603], ["Al", 0.3749, 0.504, 0.6902], ["Si", 0.8836, 0.6062, 0.827], ["Si", 0.6084, 0.9588, 0.7413], ["N", 0.2779, 0.815, 0.7231], ["O", 0.8456, 0.6942, 0.9587], ["Si", 0.9751, 0.6802, 0.6697], ["N", 0.6736, 0.6864, 0.9103], ["Si", 0.3265, 0.6648, 0.914], ["Si", 0.0043, 0.8247, 0.7804], ["Si", 0.6867, 0.5764, 0.8856], ["N", 0.454, 0.9839, 0.8567], ["Si", 0.9876, 0.8406, 0.9437], ["N", 0.5549, 0.1501, 0.9128], ["Al", 0.3175, 0.9321, 0.7585], ["Si", 0.5263, 0.0538, 0.7944], ["Si", 0.4064, 0.4503, 0.8476], ["N", 0.5732, 0.5556, 0.8586], ["Si", 0.0627, 0.1159, 0.7855], ["N", 0.5069, 0.2143, 0.7033], ["N", 0.5465, 0.2105, 0.8094], ["N", 0.8572, 0.736, 0.7616], ["N", 0.5267, 0.052, 0.7555], ["Si", 0.5532, 0.1581, 0.95], ["Si", 0.9949, 0.8411, 0.8713], ["O", 0.3343, 0.6261, 0.9564], ["N", 0.5305, 0.047, 0.6578], ["N", 0.8468, 0.1382, 0.8588], ["N", 0.7569, 0.1914, 0.6843], ["Si", 0.8183, 0.0051, 0.9461], ["N", 0.55, 0.9048, 0.7061], ["N", 0.3304, 0.5535, 0.7849], ["O", 0.6965, 0.866, 0.9623], ["N", 0.837, 0.8815, 0.7114], ["Si", 0.3286, 0.3906, 0.7831], ["O", 0.3403, 0.1091, 0.7511], ["O", 0.4409, 0.4131, 0.8142], ["Si", 0.342, 0.6416, 0.8166], ["Si", 0.9345, 0.263, 0.6875], ["Al", 0.2338, 0.1787, 0.7287], ["N", 0.2368, 0.1217, 0.9143], ["Si", 0.1147, 0.5074, 0.6728], ["Si", 0.3415, 0.4825, 0.9462], ["N", 0.949, 0.127, 0.6964], ["Si", 0.6989, 0.7146, 0.8441], ["Si", 0.5516, 0.4552, 0.7411], ["Al", 0.6548, 0.8936, 0.8209], ["N", 0.6558, 0.5384, 0.7104], ["Si", 0.9088, 0.0418, 0.7298], ["N", 0.8203, 0.3143, 0.7848], ["Si", 0.8725, 0.9657, 0.6778], ["O", 0.2974, 0.3153, 0.6973], ["N", 0.6366, 0.3543, 0.6574], ["N", 0.6942, 0.8497, 0.8622], ["O", 0.0309, 0.4172, 0.7029], ["Al", 0.1201, 0.1678, 0.9359], ["O", 0.4785, 0.7842, 0.8206], ["N", 0.2798, 0.3241, 0.8705], ["O", 0.9454, 0.1514, 0.7976], ["O", 0.5313, 0.0097, 0.9627], ["N", 0.8137, 0.6496, 0.6579], ["Si", 0.5062, 0.188, 0.7394], ["N", 0.394, 0.6205, 0.7217], ["O", 0.034, 0.9641, 0.7982], ["O", 0.2337, 0.6955, 0.8327], ["N", 0.1923, 0.6714, 0.8975], ["N", 0.9766, 0.9954, 0.9535], ["N", 0.2993, 0.4983, 0.9111], ["O", 0.9484, 0.5383, 0.8475], ["N", 0.7026, 0.3065, 0.9607], ["O", 0.1226, 0.8335, 0.656], ["Si", 0.7202, 0.6563, 0.7844], ["N", 0.6054, 0.3462, 0.7571], ["N", 0.7234, 0.9317, 0.6578], ["Si", 0.6118, 0.2103, 0.676], ["N", 0.7807, 0.9731, 0.9101], ["O", 0.0654, 0.2363, 0.9095], ["N", 0.1571, 0.8563, 0.8613], ["N", 0.1715, 0.0023, 0.7052], ["N", 0.6678, 0.045, 0.8045], ["N", 0.9996, 0.9818, 0.6552], ["N", 0.7168, 0.7668, 0.81], ["Al", 0.4816, 0.9737, 0.8966], ["Si", 0.4572, 0.6464, 0.7562], ["Si", 0.6605, 0.5152, 0.6728], ["N", 0.837, 0.6913, 0.8582], ["N", 0.3714, 0.3609, 0.7494], ["Si", 0.6871, 0.3081, 0.9], ["N", 0.4003, 0.1536, 0.9609], ["O", 0.327, 0.5393, 0.8437], ["O", 0.9793, 0.9783, 0.8692], ["Si", 0.1541, 0.0019, 0.6684], ["N", 0.2951, 0.6265, 0.6718], ["O", 0.5289, 0.8155, 0.762], ["Al", 0.4123, 0.2796, 0.6757], ["N", 0.5791, 0.5947, 0.7629], ["N", 0.009, 0.5554, 0.6564], ["N", 0.983, 0.709, 0.7061], ["Si", 0.3744, 0.7528, 0.7055], ["Si", 0.3043, 0.1947, 0.8816], ["Si", 0.1651, 0.3655, 0.8884], ["N", 0.8441, 0.3219, 0.9092], ["Si", 0.5464, 0.167, 0.8479], ["Si", 0.3011, 0.8775, 0.8363], ["Si", 0.64, 0.8149, 0.9001], ["Si", 0.2798, 0.0285, 0.939], ["Si", 0.1373, 0.8422, 0.718], ["O", 0.3115, 0.9282, 0.9154], ["N", 0.407, 0.1967, 0.855], ["O", 0.1282, 0.8553, 0.7567], ["Si", 0.1699, 0.8094, 0.8973], ["N", 0.7421, 0.5222, 0.8044], ["N", 0.0589, 0.401, 0.8691], ["N", 0.7826, 0.0608, 0.7498], ["O", 0.4992, 0.5083, 0.9581], ["N", 0.8601, 0.1662, 0.9595], ["Si", 0.8134, 0.1608, 0.7836], ["N", 0.2974, 0.1342, 0.6532], ["N", 0.4949, 0.4875, 0.6615], ["Si", 0.7003, 0.3592, 0.7882], ["N", 0.0173, 0.807, 0.908], ["N", 0.4835, 0.807, 0.9069], ["N", 0.3466, 0.9396, 0.801], ["Al", 0.1099, 0.5767, 0.8611], ["Si", 0.8472, 0.0098, 0.8746], ["Al", 0.824, 0.7136, 0.7211], ["O", 0.0091, 0.7327, 0.8085], ["Si", 0.6394, 0.0039, 0.6757], ["Al", 0.6737, 0.5744, 0.9391], ["N", 0.2226, 0.2295, 0.7993]]}, "structure_after_r2scan": {"lattice_angstrom": [[9.567, 5.524, 0.0], [-9.567, 5.524, 0.0], [0.0, 0.0, 45.575]], "sites_fractional": [["Ga", 0.9909, 0.5074, 0.6153], ["Ga", 0.1607, 0.834, 0.6136], ["Ga", 0.9957, 0.9992, 0.6145], ["Ga", 0.1493, 0.331, 0.6164], ["Ga", 0.3274, 0.6669, 0.6208], ["Ga", 0.3246, 0.1657, 0.6135], ["Ga", 0.4915, 0.4978, 0.6189], ["Ga", 0.67, 0.8455, 0.619], ["Ga", 0.4942, 0.0063, 0.6176], ["Ga", 0.6603, 0.3402, 0.6154], ["Ga", 0.8241, 0.6684, 0.6157], ["Ga", 0.8247, 0.1655, 0.6092], ["N", 0.1677, 0.6691, 0.602], ["N", 0.3286, 0.9979, 0.6004], ["N", 0.1572, 0.1717, 0.6007], ["N", 0.3232, 0.4991, 0.6051], ["N", 0.4949, 0.8339, 0.6052], ["N", 0.4922, 0.3359, 0.6007], ["N", 0.6569, 0.6711, 0.6034], ["N", 0.8317, 0.0028, 0.5996], ["N", 0.6611, 0.1717, 0.6008], ["N", 0.8263, 0.5031, 0.6003], ["N", 0.9931, 0.8307, 0.5999], ["N", 0.9898, 0.3379, 0.6009], ["Ga", 0.1683, 0.6675, 0.5591], ["Ga", 0.3332, 0.9994, 0.5583], ["Ga", 0.1653, 0.1676, 0.5585], ["Ga", 0.3327, 0.5003, 0.5603], ["Ga", 0.499, 0.8328, 0.5607], ["Ga", 0.4992, 0.3344, 0.5587], ["Ga", 0.665, 0.6673, 0.56], ["Ga", 0.8332, 0.9987, 0.5576], ["Ga", 0.6644, 0.1676, 0.5581], ["Ga", 0.8325, 0.5004, 0.5584], ["Ga", 0.9987, 0.8322, 0.5581], ["Ga", 0.9999, 0.3349, 0.558], ["N", 0.0, 0.5, 0.5446], ["N", 0.1667, 0.8333, 0.5446], ["N", 0.0, 0.0, 0.5446], ["N", 0.1667, 0.3333, 0.5446], ["N", 0.3333, 0.6667, 0.5446], ["N", 0.3333, 0.1667, 0.5446], ["N", 0.5, 0.5, 0.5446], ["N", 0.6667, 0.8333, 0.5446], ["N", 0.5, 0.0, 0.5446], ["N", 0.6667, 0.3333, 0.5446], ["N", 0.8333, 0.6667, 0.5446], ["N", 0.8333, 0.1667, 0.5446], ["Ga", 0.0, 0.5, 0.5017], ["Ga", 0.1667, 0.8333, 0.5017], ["Ga", 0.0, 0.0, 0.5017], ["Ga", 0.1667, 0.3333, 0.5017], ["Ga", 0.3333, 0.6667, 0.5017], ["Ga", 0.3333, 0.1667, 0.5017], ["Ga", 0.5, 0.5, 0.5017], ["Ga", 0.6667, 0.8333, 0.5017], ["Ga", 0.5, 0.0, 0.5017], ["Ga", 0.6667, 0.3333, 0.5017], ["Ga", 0.8333, 0.6667, 0.5017], ["Ga", 0.8333, 0.1667, 0.5017], ["N", 0.1667, 0.6667, 0.4876], ["N", 0.3333, 1.0, 0.4876], ["N", 0.1667, 0.1667, 0.4876], ["N", 0.3333, 0.5, 0.4876], ["N", 0.5, 0.8333, 0.4876], ["N", 0.5, 0.3333, 0.4876], ["N", 0.6667, 0.6667, 0.4876], ["N", 0.8333, 1.0, 0.4876], ["N", 0.6667, 0.1667, 0.4876], ["N", 0.8333, 0.5, 0.4876], ["N", 0.0, 0.8333, 0.4876], ["N", 1.0, 0.3333, 0.4876], ["Ga", 0.1667, 0.6667, 0.4447], ["Ga", 0.3333, 1.0, 0.4447], ["Ga", 0.1667, 0.1667, 0.4447], ["Ga", 0.3333, 0.5, 0.4447], ["Ga", 0.5, 0.8333, 0.4447], ["Ga", 0.5, 0.3333, 0.4447], ["Ga", 0.6667, 0.6667, 0.4447], ["Ga", 0.8333, 1.0, 0.4447], ["Ga", 0.6667, 0.1667, 0.4447], ["Ga", 0.8333, 0.5, 0.4447], ["Ga", 0.0, 0.8333, 0.4447], ["Ga", 1.0, 0.3333, 0.4447], ["N", 0.0, 0.5, 0.4306], ["N", 0.1667, 0.8333, 0.4306], ["N", 0.0, 0.0, 0.4306], ["N", 0.1667, 0.3333, 0.4306], ["N", 0.3333, 0.6667, 0.4306], ["N", 0.3333, 0.1667, 0.4306], ["N", 0.5, 0.5, 0.4306], ["N", 0.6667, 0.8333, 0.4306], ["N", 0.5, 0.0, 0.4306], ["N", 0.6667, 0.3333, 0.4306], ["N", 0.8333, 0.6667, 0.4306], ["N", 0.8333, 0.1667, 0.4306], ["Ga", 0.0, 0.5, 0.3877], ["Ga", 0.1667, 0.8333, 0.3877], ["Ga", 0.0, 0.0, 0.3877], ["Ga", 0.1667, 0.3333, 0.3877], ["Ga", 0.3333, 0.6667, 0.3877], ["Ga", 0.3333, 0.1667, 0.3877], ["Ga", 0.5, 0.5, 0.3877], ["Ga", 0.6667, 0.8333, 0.3877], ["Ga", 0.5, 0.0, 0.3877], ["Ga", 0.6667, 0.3333, 0.3877], ["Ga", 0.8333, 0.6667, 0.3877], ["Ga", 0.8333, 0.1667, 0.3877], ["N", 0.1667, 0.6667, 0.3736], ["N", 0.3333, 1.0, 0.3736], ["N", 0.1667, 0.1667, 0.3736], ["N", 0.3333, 0.5, 0.3736], ["N", 0.5, 0.8333, 0.3736], ["N", 0.5, 0.3333, 0.3736], ["N", 0.6667, 0.6667, 0.3736], ["N", 0.8333, 1.0, 0.3736], ["N", 0.6667, 0.1667, 0.3736], ["N", 0.8333, 0.5, 0.3736], ["N", 0.0, 0.8333, 0.3736], ["N", 1.0, 0.3333, 0.3736], ["H", 0.3333, 1.0, 0.3513], ["H", 0.1667, 0.1667, 0.3513], ["H", 0.3333, 0.5, 0.3513], ["H", 0.5, 0.8333, 0.3513], ["H", 0.6667, 0.6667, 0.3513], ["H", 0.6667, 0.1667, 0.3513], ["H", 0.8333, 0.5, 0.3513], ["H", 0.0, 0.8333, 0.3513], ["H", 1.0, 0.3333, 0.3513], ["Ga", 0.0074, 0.4962, 0.9988], ["Ga", 0.1735, 0.8406, 0.9985], ["Ga", 0.0035, 0.9977, 0.9987], ["Ga", 0.1734, 0.3278, 0.0017], ["Ga", 0.3389, 0.6634, 0.9998], ["Ga", 0.3507, 0.1624, 0.9992], ["Ga", 0.506, 0.4966, 0.0018], ["Ga", 0.6737, 0.8359, 0.0007], ["Ga", 0.5088, 0.996, 0.002], ["Ga", 0.682, 0.3306, 0.0001], ["Ga", 0.8416, 0.6677, 0.0014], ["Ga", 0.8403, 0.1637, 0.0005], ["N", 0.1722, 0.6686, 0.0116], ["N", 0.3401, 0.9944, 0.0155], ["N", 0.1764, 0.1607, 0.0124], ["N", 0.3389, 0.4962, 0.0145], ["N", 0.5035, 0.8262, 0.0145], ["N", 0.512, 0.3337, 0.0137], ["N", 0.672, 0.6652, 0.0133], ["N", 0.8421, 0.9992, 0.0153], ["N", 0.6755, 0.1636, 0.0163], ["N", 0.8432, 0.5025, 0.0138], ["N", 0.004, 0.8338, 0.0142], ["N", 0.0099, 0.3321, 0.0147], ["Ga", 0.167, 0.6674, 0.0558], ["Ga", 0.3338, 0.9989, 0.0573], ["Ga", 0.1675, 0.1649, 0.0564], ["Ga", 0.3337, 0.4997, 0.0574], ["Ga", 0.5003, 0.8327, 0.0571], ["Ga", 0.5015, 0.3327, 0.0568], ["Ga", 0.6675, 0.667, 0.057], ["Ga", 0.8349, 0.0008, 0.0573], ["Ga", 0.6678, 0.1662, 0.0577], ["Ga", 0.8345, 0.5, 0.0568], ["Ga", 0.0008, 0.8341, 0.057], ["Ga", 0.0006, 0.333, 0.0571], ["N", 0.0, 0.5, 0.071], ["N", 0.1667, 0.8333, 0.071], ["N", 0.0, 0.0, 0.071], ["N", 0.1667, 0.3333, 0.071], ["N", 0.3333, 0.6667, 0.071], ["N", 0.3333, 0.1667, 0.071], ["N", 0.5, 0.5, 0.071], ["N", 0.6667, 0.8333, 0.071], ["N", 0.5, 0.0, 0.071], ["N", 0.6667, 0.3333, 0.071], ["N", 0.8333, 0.6667, 0.071], ["N", 0.8333, 0.1667, 0.071], ["Ga", 0.0, 0.5, 0.114], ["Ga", 0.1667, 0.8333, 0.114], ["Ga", 0.0, 0.0, 0.114], ["Ga", 0.1667, 0.3333, 0.114], ["Ga", 0.3333, 0.6667, 0.114], ["Ga", 0.3333, 0.1667, 0.114], ["Ga", 0.5, 0.5, 0.114], ["Ga", 0.6667, 0.8333, 0.114], ["Ga", 0.5, 0.0, 0.114], ["Ga", 0.6667, 0.3333, 0.114], ["Ga", 0.8333, 0.6667, 0.114], ["Ga", 0.8333, 0.1667, 0.114], ["N", 0.1667, 0.6667, 0.128], ["N", 0.3333, 1.0, 0.128], ["N", 0.1667, 0.1667, 0.128], ["N", 0.3333, 0.5, 0.128], ["N", 0.5, 0.8333, 0.128], ["N", 0.5, 0.3333, 0.128], ["N", 0.6667, 0.6667, 0.128], ["N", 0.8333, 1.0, 0.128], ["N", 0.6667, 0.1667, 0.128], ["N", 0.8333, 0.5, 0.128], ["N", 0.0, 0.8333, 0.128], ["N", 1.0, 0.3333, 0.128], ["Ga", 0.1667, 0.6667, 0.171], ["Ga", 0.3333, 1.0, 0.171], ["Ga", 0.1667, 0.1667, 0.171], ["Ga", 0.3333, 0.5, 0.171], ["Ga", 0.5, 0.8333, 0.171], ["Ga", 0.5, 0.3333, 0.171], ["Ga", 0.6667, 0.6667, 0.171], ["Ga", 0.8333, 1.0, 0.171], ["Ga", 0.6667, 0.1667, 0.171], ["Ga", 0.8333, 0.5, 0.171], ["Ga", 0.0, 0.8333, 0.171], ["Ga", 1.0, 0.3333, 0.171], ["N", 0.0, 0.5, 0.185], ["N", 0.1667, 0.8333, 0.185], ["N", 0.0, 0.0, 0.185], ["N", 0.1667, 0.3333, 0.185], ["N", 0.3333, 0.6667, 0.185], ["N", 0.3333, 0.1667, 0.185], ["N", 0.5, 0.5, 0.185], ["N", 0.6667, 0.8333, 0.185], ["N", 0.5, 0.0, 0.185], ["N", 0.6667, 0.3333, 0.185], ["N", 0.8333, 0.6667, 0.185], ["N", 0.8333, 0.1667, 0.185], ["Ga", 0.0, 0.5, 0.2279], ["Ga", 0.1667, 0.8333, 0.2279], ["Ga", 0.0, 0.0, 0.2279], ["Ga", 0.1667, 0.3333, 0.2279], ["Ga", 0.3333, 0.6667, 0.2279], ["Ga", 0.3333, 0.1667, 0.2279], ["Ga", 0.5, 0.5, 0.2279], ["Ga", 0.6667, 0.8333, 0.2279], ["Ga", 0.5, 0.0, 0.2279], ["Ga", 0.6667, 0.3333, 0.2279], ["Ga", 0.8333, 0.6667, 0.2279], ["Ga", 0.8333, 0.1667, 0.2279], ["N", 0.1667, 0.6667, 0.242], ["N", 0.3333, 1.0, 0.242], ["N", 0.1667, 0.1667, 0.242], ["N", 0.3333, 0.5, 0.242], ["N", 0.5, 0.8333, 0.242], ["N", 0.5, 0.3333, 0.242], ["N", 0.6667, 0.6667, 0.242], ["N", 0.8333, 1.0, 0.242], ["N", 0.6667, 0.1667, 0.242], ["N", 0.8333, 0.5, 0.242], ["N", 0.0, 0.8333, 0.242], ["N", 1.0, 0.3333, 0.242], ["H", 0.3333, 1.0, 0.2644], ["H", 0.1667, 0.1667, 0.2644], ["H", 0.3333, 0.5, 0.2644], ["H", 0.5, 0.8333, 0.2644], ["H", 0.6667, 0.6667, 0.2644], ["H", 0.6667, 0.1667, 0.2644], ["H", 0.8333, 0.5, 0.2644], ["H", 0.0, 0.8333, 0.2644], ["H", 1.0, 0.3333, 0.2644], ["N", 0.1522, 0.8881, 0.959], ["N", 0.0679, 0.1114, 0.7481], ["Si", 0.8634, 0.3128, 0.9457], ["N", 0.7093, 0.2772, 0.863], ["Si", 0.88, 0.2805, 0.8723], ["Al", 0.3824, 0.2183, 0.8138], ["O", 0.2294, 0.3273, 0.96], ["O", 0.0796, 0.3496, 0.6562], ["N", 0.6804, 0.4507, 0.9084], ["O", 0.9922, 0.4546, 0.9599], ["Al", 0.3772, 0.4983, 0.6902], ["Si", 0.8879, 0.6015, 0.8259], ["Si", 0.6137, 0.955, 0.7409], ["N", 0.2825, 0.8118, 0.7221], ["O", 0.85, 0.6907, 0.958], ["Si", 0.9773, 0.6774, 0.6694], ["N", 0.6785, 0.6811, 0.9095], ["Si", 0.3348, 0.6628, 0.9078], ["Si", 0.0102, 0.8214, 0.7798], ["Si", 0.6932, 0.5721, 0.8847], ["N", 0.4587, 0.9817, 0.8556], ["Si", 0.9927, 0.8361, 0.9429], ["N", 0.5597, 0.146, 0.9124], ["Al", 0.3231, 0.9279, 0.7578], ["Si", 0.5324, 0.0501, 0.7937], ["Si", 0.4123, 0.4465, 0.847], ["N", 0.5796, 0.5516, 0.8577], ["Si", 0.0688, 0.1125, 0.7851], ["N", 0.5114, 0.212, 0.7027], ["N", 0.5513, 0.2068, 0.8087], ["N", 0.8634, 0.7331, 0.761], ["N", 0.5316, 0.048, 0.7546], ["Si", 0.5578, 0.1539, 0.9496], ["Si", 0.0002, 0.8375, 0.8702], ["O", 0.3406, 0.6194, 0.9601], ["N", 0.5361, 0.0456, 0.6571], ["N", 0.8516, 0.1334, 0.8579], ["N", 0.762, 0.1904, 0.6828], ["Si", 0.8256, 0.0038, 0.9456], ["N", 0.5553, 0.9019, 0.7055], ["N", 0.3355, 0.5492, 0.7839], ["O", 0.7027, 0.8652, 0.9617], ["N", 0.8418, 0.8784, 0.7107], ["Si", 0.3345, 0.3868, 0.7824], ["O", 0.3453, 0.105, 0.7503], ["O", 0.4469, 0.4105, 0.8135], ["Si", 0.3484, 0.6374, 0.8157], ["Si", 0.9384, 0.2609, 0.6876], ["Al", 0.239, 0.1744, 0.7288], ["N", 0.2432, 0.118, 0.914], ["Si", 0.1176, 0.5052, 0.6726], ["Si", 0.3468, 0.4856, 0.9468], ["N", 0.9531, 0.125, 0.6961], ["Si", 0.7054, 0.711, 0.8432], ["Si", 0.5581, 0.452, 0.7408], ["Al", 0.6611, 0.8908, 0.8207], ["N", 0.6623, 0.5363, 0.7099], ["Si", 0.9136, 0.0381, 0.7295], ["N", 0.8259, 0.31, 0.7838], ["Si", 0.8762, 0.9634, 0.6776], ["O", 0.2981, 0.3098, 0.6968], ["N", 0.6394, 0.3515, 0.6567], ["N", 0.7023, 0.8462, 0.8617], ["O", 0.0347, 0.416, 0.7025], ["Al", 0.1291, 0.1666, 0.936], ["O", 0.4854, 0.7781, 0.8205], ["N", 0.2865, 0.3225, 0.8705], ["O", 0.9514, 0.1475, 0.797], ["O", 0.537, 0.0066, 0.9626], ["N", 0.816, 0.6456, 0.6572], ["Si", 0.5109, 0.1843, 0.7389], ["N", 0.3985, 0.6169, 0.7208], ["O", 0.0402, 0.9605, 0.7975], ["O", 0.2384, 0.6909, 0.8309], ["N", 0.2003, 0.6704, 0.8935], ["N", 0.9833, 0.9926, 0.9532], ["N", 0.3041, 0.4977, 0.9113], ["O", 0.9521, 0.5312, 0.8458], ["N", 0.707, 0.3031, 0.9601], ["O", 0.1235, 0.8308, 0.6552], ["Si", 0.7263, 0.6539, 0.7837], ["N", 0.6128, 0.3425, 0.756], ["N", 0.7289, 0.9323, 0.6569], ["Si", 0.6157, 0.2085, 0.6755], ["N", 0.7893, 0.9701, 0.9097], ["O", 0.0722, 0.2332, 0.9096], ["N", 0.1627, 0.8557, 0.8598], ["N", 0.1762, 0.9984, 0.7047], ["N", 0.6725, 0.0397, 0.8036], ["N", 0.0028, 0.98, 0.6546], ["N", 0.7247, 0.7657, 0.8093], ["Al", 0.4879, 0.9723, 0.8953], ["Si", 0.4617, 0.6419, 0.7555], ["Si", 0.6634, 0.5118, 0.6726], ["N", 0.8426, 0.6864, 0.8575], ["N", 0.3776, 0.3582, 0.7486], ["Si", 0.6925, 0.3041, 0.8995], ["N", 0.4039, 0.1475, 0.9604], ["O", 0.3317, 0.5344, 0.8429], ["O", 0.985, 0.9747, 0.868], ["Si", 0.1565, 0.9995, 0.6683], ["N", 0.2988, 0.6237, 0.6708], ["O", 0.5316, 0.8106, 0.7609], ["Al", 0.4141, 0.2741, 0.6759], ["N", 0.5853, 0.5926, 0.7622], ["N", 0.0122, 0.5534, 0.6559], ["N", 0.987, 0.7067, 0.7056], ["Si", 0.3802, 0.7503, 0.7052], ["Si", 0.312, 0.1931, 0.8815], ["Si", 0.1693, 0.3607, 0.8882], ["N", 0.8494, 0.3176, 0.9088], ["Si", 0.5521, 0.1648, 0.847], ["Si", 0.3071, 0.8741, 0.8349], ["Si", 0.6497, 0.8119, 0.8994], ["Si", 0.284, 0.0225, 0.9383], ["Si", 0.1417, 0.8384, 0.7177], ["O", 0.3162, 0.9229, 0.9144], ["N", 0.4147, 0.1969, 0.8546], ["O", 0.134, 0.8517, 0.756], ["Si", 0.1755, 0.8071, 0.8955], ["N", 0.7473, 0.519, 0.8033], ["N", 0.0637, 0.3951, 0.8685], ["N", 0.7875, 0.0569, 0.7491], ["O", 0.5052, 0.5052, 0.9578], ["N", 0.8666, 0.165, 0.9592], ["Si", 0.8189, 0.1566, 0.7833], ["N", 0.3, 0.1307, 0.6527], ["N", 0.4969, 0.4826, 0.6613], ["Si", 0.7066, 0.3555, 0.7873], ["N", 0.0236, 0.8043, 0.907], ["N", 0.4917, 0.8048, 0.9048], ["N", 0.353, 0.9338, 0.7997], ["Al", 0.1131, 0.5684, 0.8584], ["Si", 0.8542, 0.0071, 0.8739], ["Al", 0.8285, 0.7112, 0.7209], ["O", 0.0139, 0.7282, 0.8077], ["Si", 0.644, 0.002, 0.6754], ["Al", 0.6774, 0.5692, 0.9383], ["N", 0.2292, 0.2261, 0.7985]]}, "definitions": "The barrier for holes is the channel's valence edge less the insulator's, and that for electrons is the insulator's conduction edge less the channel's. By our own rule, the glass's valence edge passes over one filled level for every 20 anions, which in oxides usually puts it 0.2 to 0.7 eV under the highest, and with nitrogen can put it further. Its conduction edge passes over up to as many empty levels that are spread over fewer than ten atoms.", "run_times": ["r²SCAN and HSE06 on the channel's crystal (4 atoms): 11 s on 16 vCPUs (Intel Xeon).", "melt, quench and vibrations of the glass with PET-MAD, 6 runs (130 atoms): 995 to 1,104 s each on 4 vCPUs (Intel Xeon).", "r²SCAN relaxation of the glass in the DFT code, 6 runs (130 atoms): 115 to 200 s each on 16 vCPUs (Intel Xeon).", "levels of the glass in the DFT code, once with HSE06 and twice with dielectric-dependent PBE0, 6 runs (130 atoms): 174 to 273 s each on 16 vCPUs (AMD EPYC, Intel Xeon).", "melt and quench of the insulator on the channel with PET-MAD, 10 runs (307 atoms): 1,317 to 4,318 s each on 16 vCPUs (AMD EPYC).", "r²SCAN relaxation of the stack in the DFT code, 10 runs (397 atoms): 263 to 667 s each on 16 vCPUs (AMD EPYC, Intel Xeon)."]}